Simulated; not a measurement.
{"formula": "Y2PtAu3Ga4", "space_group": "P-4m2", "property": "plasma frequency and Fermi velocity", "method": {"name": "r²SCAN", "program": "The DFT code and BoltzTraP2 26.3.1", "known_error": "In our tests on 28 metals, its plasma frequencies missed the measured ones by 13% in the median and were mostly too high, most of all in the magnets Fe and FeSn, at 1.7 and 2.6 times the measured."}, "notes": ["BoltzTraP2 interpolated the bands from 693 irreducible k-points. The sums over the Fermi surface are at 300 K, without spin–orbit coupling. The plasma frequency is Drude's, unscreened. All electrons are taken to have one mean free path λ, which isn't calculated. Correlations that make electrons heavier are left out."], "structure": {"cell": {"a": 4.253, "c": 10.646}, "sites": [["Y", "2g", 0, 0.5, 0.2445], ["Pt", "1a", 0, 0, 0], ["Au", "1b", 0.5, 0.5, 0], ["Au", "2g", 0, 0.5, 0.6386], ["Ga", "1c", 0.5, 0.5, 0.5], ["Ga", "1d", 0, 0, 0.5], ["Ga", "2g", 0, 0.5, 0.8704]], "relaxed_in": "r²SCAN", "starting_structure": "a calculated one from the Alexandria database"}, "values": {"plasma_frequency_eV": 5.19, "rms_fermi_velocity_1e5_m_per_s": 6.64, "resistivity_times_mean_free_path_1e-16_ohm_m2": 12.5, "lowest_plasma_frequency_eV": 4.31, "highest_plasma_frequency_eV": 5.58, "resistivity_times_mean_free_path_along_best_axis_1e-16_ohm_m2": 10.8, "resistivity_times_mean_free_path_along_worst_axis_1e-16_ohm_m2": 18.3}, "ground_state": {"method": "r²SCAN", "program": "dft", "energy_above_hull_meV_per_atom": 33, "magnetic_order": "none"}, "notes_on_the_results": {"notes": ["The plasma frequency is 5.58 eV in the ab plane and 4.31 along c, with a root mean square of 5.19. On their own k-mesh, these sums have 0.45 states per eV and atom at the Fermi level.", "The resistivity times λ is 10.8 × 10⁻¹⁶ Ω m² in the ab plane and 18.3 along c, with a harmonic mean of 12.5."]}, "run_times": {"this_property": ["r²SCAN single point with band energies (10 atoms, 256 k-points, bands at 50 k-points): 29 s on 4 vCPUs (AMD EPYC).", "r²SCAN single point with band energies, 6 runs (10 atoms, 256 k-points): from 12 s (bands at 115 k-points) to 54 s (bands at 320 k-points) on 16 vCPUs, summing to 3.1 min.", "BoltzTraP2, band interpolation and Boltzmann transport, 4 runs (10 atoms): from 7 s (6 bands, 50 irreducible k-points) to 11 s (7 bands, 693 irreducible k-points) on 4 vCPUs (AMD EPYC), summing to 34 s.", "Together these used 54 vCPU-minutes."]}}